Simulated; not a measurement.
{"formula": "KGaP2O7", "space_group": "P2_1/c", "property": "effective masses", "method": {"name": "r²SCAN without spin–orbit coupling or phonons, as the bare bands' conductivity masses, averaged over each edge's carriers at 300 K", "program": "The DFT code and BoltzTraP2 26.3.1", "known_error": "We have no test on bands as narrow as its holes', whose masses depend strongly on the functional, and whose real carriers often hop as small polarons, while in our tests the electrons' masses of 12 semiconductors were 8% off HSE06's."}, "notes": ["A carrier's mass is the harmonic mean over directions.", "The distance to the next band is the least at one k-point, among the states within 0.1 eV of the edge.", "Coordinates of k are in the reciprocal axes of the conventional cell.", "The remaining notes are on the crystal's structure and ground state.", "The gap in r²SCAN is typically 20 to 30% too narrow, by our tests."], "structure": {"cell": {"a": 7.328, "b": 9.856, "c": 8.182, "beta": 106.81}, "sites": [["K", "4e", 0.1753, 0.1788, 0.0544], ["Ga", "4e", 0.2368, 0.5999, 0.2608], ["P", "4e", 0.1311, 0.5966, 0.8316], ["P", "4e", 0.4408, 0.6358, 0.6915], ["O", "4e", 0.0055, 0.5058, 0.2785], ["O", "4e", 0.0811, 0.737, 0.7533], ["O", "4e", 0.1424, 0.592, 0.0163], ["O", "4e", 0.3196, 0.6049, 0.5122], ["O", "4e", 0.3386, 0.5573, 0.8149], ["O", "4e", 0.3586, 0.0781, 0.7652], ["O", "4e", 0.4526, 0.7148, 0.2434]], "relaxed_in": "r²SCAN", "starting_structure": "a calculated one from the Materials Project"}, "values": {"electron_mass_mₑ": 0.51, "electron_masses_by_direction_mₑ": {"along b": 0.46, "at 10° from [10−1]": 0.53, "at 16° from [101]": 0.55}, "electron_density_of_states_mass_mₑ": 0.51, "effective_density_of_conduction_states_at_300_K_per_cm3": 9e+18, "conduction_bottom_at": "Γ", "distance_to_the_next_conduction_band_eV": 1.18, "hole_mass_mₑ": 4.1, "hole_masses_by_direction_mₑ": {"at 6° from the normal to the ab plane": 2.2, "along b": 6.1, "at 6° from a": 9.0}, "hole_density_of_states_mass_mₑ": 4.5, "effective_density_of_valence_states_at_300_K_per_cm3": 2.4e+20, "valence_top_at": "zone-boundary point k = (0.5, 0, 0)", "distance_to_the_next_valence_band_eV": 0.0}, "ground_state": {"method": "r²SCAN", "program": "dft", "energy_above_hull_meV_per_atom": 0, "magnetic_order": "none"}, "run_times": {"this_property": ["r²SCAN single point with band energies, 6 runs (44 atoms, 20 k-points): from 11 s (bands at 18 k-points) to 86 s (bands at 320 k-points) on 16 vCPUs (AMD EPYC), summing to 4.7 min.", "BoltzTraP2, band interpolation and Boltzmann transport (44 atoms, 9 bands, 470 irreducible k-points): 13 s on 4 vCPUs (AMD EPYC).", "Together these used 76 vCPU-minutes."]}}